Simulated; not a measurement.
{"formula": "TaW3", "space_group": "Cm", "property": "Bader charges", "method": {"name": "r²SCAN, with Bader's analysis of the density", "program": "our DFT code", "known_error": "In our tests on over 100 crystals, our DFT code's and VASP's mean charges of an element differed by 0.01 e in the median, and by about 0.3 e at most, in perchlorates, where our DFT code's match a calculation with all the electrons."}, "notes": ["Sites are numbered by element in the order of the structure's list, and are given only where an element's atoms differ by 0.05 e or more.", "A Bader charge is not an oxidation state: in a salt it's usually smaller, and in an alloy it also counts how the atoms share the space.", "Our own script averages the atoms' charges, and gives any maximum of the density on a bond between two like atoms of a non-metal or metalloid to those atoms.", "Electrons between the atoms, as in an electride, count as an atom's unless the density has a maximum there.", "The values leave out spin–orbit coupling."], "caution": "The crystal's structure or ground state is in some doubt; see the notes after the results.", "values": {"mean_charges_e": {"Ta": 0.69, "W": -0.23}, "charges_of_unlike_sites_e": {"Ta1": 0.73, "Ta2": 0.7, "Ta3": 0.59, "Ta4": 0.74, "W1": -0.32, "W2": -0.11, "W3": -0.22, "W4": -0.26, "W5": -0.26, "W6": -0.32, "W7": -0.2, "W8": -0.15}, "mean_basin_volumes_Å3": {"Ta": 14.4, "W": 17.0}}, "structure": {"cell": {"a": 9.051, "b": 9.035, "c": 6.387, "beta": 90.05}, "sites": [["Ta", "2a", 0, 0, 0], ["Ta", "2a", 0.0003, 0, 0.4971], ["Ta", "2a", 0.2534, 0, 0.7499], ["Ta", "2a", 0.5036, 0, 0.4967], ["W", "2a", 0.253, 0, 0.2473], ["W", "2a", 0.5033, 0, 0.9995], ["W", "2a", 0.7503, 0, 0.247], ["W", "2a", 0.7504, 0, 0.7495], ["W", "4b", 0.0017, 0.2513, 0.247], ["W", "4b", 0.0018, 0.2511, 0.7494], ["W", "4b", 0.2519, 0.2509, 0.4973], ["W", "4b", 0.2518, 0.251, 0.9996]], "relaxed_in": "r²SCAN", "starting_structure": "a calculated one from the Alexandria database"}, "ground_state": {"method": "r²SCAN", "program": "our DFT code", "energy_above_hull_meV_per_atom": 14, "magnetic_order": "none"}, "notes_on_the_results": {"notes": ["The remaining notes are on the crystal's structure and ground state.", "Another structure of this formula, one from OQMD in space group Immm, lies 9 meV per atom below the crystal."]}, "run_times": {"this_property": ["Our DFT code, r²SCAN single point with Bader charges (16 atoms, 320 k-points): 50 s on 16 vCPUs (AMD EPYC)."]}}